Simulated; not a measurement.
{"formula": "LaY5Ag6", "space_group": "Cmmm", "property": "electric field gradients and quadrupole couplings", "method": {"name": "r²SCAN", "program": "dft", "known_error": "In our tests on 74 crystals, 83 quadrupole couplings of various elements lay typically 10% from the measured ones, and within 25% four times in five, though small ones can be far off."}, "caution": "Some of these results are doubtful; see the notes after them.", "values": {"sites": null}, "structure": {"cell": {"a": 5.171, "b": 15.537, "c": 7.315}, "sites": [["La", "2a", 0, 0, 0], ["Y", "2d", 0, 0, 0.5], ["Y", "4i", 0, 0.3318, 0], ["Y", "4j", 0, 0.3347, 0.5], ["Ag", "4l", 0, 0.5, 0.2632], ["Ag", "8n", 0, 0.1717, 0.2572]], "relaxed_in": "r²SCAN", "starting_structure": "a calculated one from the Alexandria database"}, "ground_state": {"method": "r²SCAN", "program": "dft", "energy_above_hull_meV_per_atom": 9, "magnetic_order": "none"}, "notes_on_the_results": {"notes": ["The gradients are for atoms at rest. Vzz is the tensor's principal value of largest size, in 10²¹ V/m², and η its asymmetry. C_Q is the size of eQVzz/h, for ¹³⁹La, which has spin 7/2 and Q = +206 mb (Stone, IAEA, INDC(NDS)-0833, 2021). A site's number counts its element's sites in the structure's order. None is given as a value, since a gradient at La didn't settle.", "The gradient at La didn't settle, since its Vzz of about −0.51 changes by 0.14 on a coarser mesh of k-points.", "Vzz at other sites: Y1 +2.32, Y2 −1.28, Y3 +0.43 (with η = 0.83, so of unsure sign), Ag1 +2.12, Ag2 +1.81.", "At another element's site that isn't called unsure, a coarser mesh of k-points may change the gradient by up to a quarter, or by 0.04 × 10²¹ V/m² where it is small."]}, "run_times": {"this_property": ["r²SCAN single point with electric field gradients, 2 runs (12 atoms): 9 s (320 k-points) and 22 s (576 k-points) on 16 vCPUs (AMD EPYC)."]}}